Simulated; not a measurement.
{"formula": "TiO(SO4)", "space_group": "C2/c", "property": "electric field gradients and quadrupole couplings", "method": {"name": "r²SCAN", "program": "dft", "known_error": "In our tests on 74 crystals, 83 quadrupole couplings of various elements lay typically 10% from the measured ones, and within 25% four times in five, though small ones can be far off."}, "notes": ["The gradients are for atoms at rest. Vzz is the tensor's principal value of largest size. A coupling is the size of eQVzz/h, for the isotope's tabulated quadrupole moment Q (Stone, IAEA, INDC(NDS)-0833, 2021). A site's number counts its element's sites in the structure's order.", "The remaining notes are on the crystal's structure and ground state.", "In a wide-gap oxide of Ti, V, Nb, Ta, Mo or W, the gap in r²SCAN is typically 0 to 15% below the measured edge of absorption, by our tests."], "structure": {"cell": {"a": 5.145, "b": 13.783, "c": 9.489, "beta": 89.94}, "sites": [["Ti", "4c", 0.25, 0.25, 0], ["Ti", "4e", 0, 0.0887, 0.25], ["S", "8f", 0.2499, 0.3919, 0.4331], ["O", "8f", 0.0092, 0.3481, 0.0851], ["O", "8f", 0.0515, 0.1851, 0.5912], ["O", "8f", 0.201, 0.1709, 0.1566], ["O", "8f", 0.2219, 0.0313, 0.6698], ["O", "8f", 0.2268, 0.0699, 0.4216]], "relaxed_in": "r²SCAN", "starting_structure": "a calculated one from the Materials Project"}, "values": {"sites": {"Ti1": {"Vzz_1e21_V_per_m2": -11.1, "asymmetry": 0.12, "Vzz_axis": "towards a neighbouring O", "isotope": "49Ti", "quadrupole_coupling_size_MHz": 66.4, "highest_NQR_line_MHz": 14.2}, "Ti2": {"Vzz_1e21_V_per_m2": 5.26, "asymmetry": 0.71, "Vzz_axis": "at 82° to its shortest bond (to O)", "isotope": "49Ti", "quadrupole_coupling_size_MHz": 31.4, "highest_NQR_line_MHz": 6.37}, "S": {"Vzz_1e21_V_per_m2": -2.04, "asymmetry": 0.72, "isotope": "33S", "quadrupole_coupling_size_MHz": 3.42, "highest_NQR_line_MHz": 1.85}, "O1": {"Vzz_1e21_V_per_m2": 14.4, "asymmetry": 0.14, "isotope": "17O", "quadrupole_coupling_size_MHz": 8.89, "highest_NQR_line_MHz": 2.65}, "O2": {"Vzz_1e21_V_per_m2": 14.1, "asymmetry": 0.02, "isotope": "17O", "quadrupole_coupling_size_MHz": 8.71, "highest_NQR_line_MHz": 2.61}, "O3": {"Vzz_1e21_V_per_m2": -1.58, "asymmetry": 0.34, "isotope": "17O", "quadrupole_coupling_size_MHz": 0.977, "highest_NQR_line_MHz": 0.287}, "O4": {"Vzz_1e21_V_per_m2": 14.0, "asymmetry": 0.06, "isotope": "17O", "quadrupole_coupling_size_MHz": 8.69, "highest_NQR_line_MHz": 2.61}, "O5": {"Vzz_1e21_V_per_m2": 14.0, "asymmetry": 0.1, "isotope": "17O", "quadrupole_coupling_size_MHz": 8.68, "highest_NQR_line_MHz": 2.6}}}, "ground_state": {"method": "r²SCAN", "program": "dft", "energy_above_hull_meV_per_atom": 0, "magnetic_order": "none"}, "run_times": {"this_property": ["r²SCAN single point with electric field gradients (28 atoms, 108 k-points): 10 s on 16 vCPUs (AMD EPYC)."]}}